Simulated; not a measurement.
{"step": "Al(C2H5)3F* → Al(C2H5)3* + F*", "face": "RuAl(100)", "about": "Part of a network of reactions for the thermal atomic layer deposition of RuAl on itself. The slab was cut from the crystal at rev-vdW-DF2's lattice (a = 2.993 Å), and is 8.8 Å thick, with its lowest 57% of atoms held and Al outermost. In rev-vdW-DF2 it had the lowest surface energy of 8 endings of 5 low-index faces that aren't polar, each in its smallest cell, at chemical potentials midway between those of the film's equilibria with its two neighbouring solids. In rev-vdW-DF2's tests of this slab with Cl, CO and an adatom, a finer k-mesh than the energies' moved an energy of adsorption by up to 0.02 eV (0.9%), a wider cell (where the site was the same) by 0.02 eV (0.9%), and more held layers by 0.02 eV (1.2%), where the percentages are of those energies' mean size.", "method": "Plane-wave PAW DFT in our DFT code. rev-vdW-DF2 made the structures and vibrations, from starts that learned potentials proposed, and r²SCAN+rVV10, optB88-vdW and RPBE are single points on those structures. optB88-vdW is close kin to rev-vdW-DF2, so their agreement shows little, and RPBE has no dispersion, so it binds large fragments too weakly. A star marks what is adsorbed. Each fragment is alone in its cell on a clean face, where a film that grows is crowded and rough. Energies are electronic, with no zero-point energy unless they say so. The slab is Al48Ru36, with its lowest 48 atoms held, in a cell of 1.07 nm² by 27.5 Å, with a dipole correction. Its k-mesh is 2×2 shifted for structures and 3×3 for energies, which are extrapolated from a Gaussian smearing of 0.2 eV. Each energy had a search for lower electronic states. rev-vdW-DF2's also tested for a magnet, and the other methods have spin only where it found one. Wavenumbers are with the slab held still, so by the reduced mass the stretch of a bond to one of its atoms is too low, by up to about half where that atom is much the lighter. Reactants and products are each at their lowest found, and apart, from runs that aren't among those timed here. For a metal complex that any cycle doses, a whole silane, H2, O2, O3 and N2O, that is only among the forms in which it lands from the gas. Atoms count as bonded within 1.22 times the sum of their covalent radii plus 0.1 Å, and hollows of different stacking aren't told apart.", "search": "The learned potential PET-MAD began 18 scans and 40 guesses with the bonds half made, and refined the lowest, which it also tried at 24 other places. Another learned potential climbed from 32 copies of the lowest tops. DFT tried 3 of the lowest paths, and a lower one may exist. Moves between sites and conformers are taken to be faster than the step. One calculator jumped between all these structures, which is the likely cause of any warning on its trajectory's energy.", "known_errors": ["Against 15 barriers of small molecules on Ru, Rh, Ir and NiAl, derived from measurements (three are those of functionals that match molecular beams, one of them RPBE), the mean absolute error was 0.41 eV (46% of the mean size) in rev-vdW-DF2, 0.50 (55%) in r²SCAN+rVV10, 0.35 (39%) in optB88-vdW and 0.16 (18%) in RPBE. On average rev-vdW-DF2 put the 7 from the gas 0.56 eV (77%) too low, the 5 splittings on the surface 0.29 eV (31%) too low and the 3 recombinations 0.28 eV (22%) too high. In rev-vdW-DF2, 29 differences between them of over 0.2 eV (0.87 on average) were 58% off, and 86% had the right sign. So rev-vdW-DF2 missed our pass mark (0.2 eV and 25%, with differences under 50% off and 85% right in sign). RPBE met it. Trends between faces are barely tested. No measured case had a halogen, a precursor or a large ligand, or was on Mo or a silicide.", "In all 26 whole reactions that were checked against tabulated enthalpies (of metal halides, carbonyls and RuO₄), all four methods put the way from the gaseous precursor to the film too far uphill, by a mean 1.6 to 1.9 eV a molecule (47% to 57% of the mean size). Their spread doesn't show this error, and how it's shared among the steps is unknown.", "A random 162 steps were searched again on PET-MAD alone, about three times as hard and from another seed. In rev-vdW-DF2 its top was over 0.1 eV lower (about 14% of a typical barrier) in 24, and that much higher in 11. Only 10 of the lower ones were converged saddles that lead to the products, and those were at most 0.5 eV lower.", "As a test of the program alone, VASP made r²SCAN+rVV10 single points on the same structures for 1099 steps of smaller fragments without spin. Its barriers differed from our DFT code's by a mean 0.004 eV (0.6% of their mean size), and by at most 0.03."], "outcome": "On the lowest proposed path DFT couldn't converge this step's saddle, so the barrier is only an estimate, which may be too high or too low. The top is no stationary point: DFT relaxed it with its reacting coordinates held where PET-MAD's path was highest, and with springs on any other bond within the adsorbate that was about to part. Its distances from the slab were held too, as a first relaxation slid away from that point or was otherwise unsound. ", "reaction_energy_eV": {"rev-vdW-DF2": 0.06, "r²SCAN+rVV10": 0.05, "optB88-vdW": 0.19, "RPBE": 0.29, "range": "0.24 eV, 163% of their mean size (0.14 eV without RPBE)", "signs": "agree"}, "in_rev-vdW-DF2": {"apart": {"Al(C2H5)3F*": "F to 1 Al", "Al(C2H5)3*": "Al to 4 Al and 1 Ru; C to 1 Al (×2)", "F*": "F to 1 Al"}, "at_the_top": {"bonds_to_the_slab_Å": {"Al1–Al(s)": [2.52, 2.6, 2.78, 2.92], "Al1–Ru(s)": [2.56], "C9–Al(s)": [2.17], "C16–Al(s)": [2.21], "F23–Al(s)": [1.8, 2.31]}, "own_bonds_Å": {"Al1–C2": 2.02, "C2–C5": 1.54, "Al1–C9": 2.23, "C9–C12": 1.54, "Al1–C16": 2.17, "C16–C19": 1.54}, "bader_charge_e": -1.36, "bader_charges_e": {"Al1": 2.1, "C2": -0.66, "C5": 0.03, "C9": -0.8, "C12": 0.02, "C16": -0.83, "C19": 0.02, "F23": -0.94}, "work_function_eV": {"clean": 3.36, "with_it": 3.19}, "d_band_centre_of_the_bonded_atoms_when_clean_eV": -1.24, "largest_move_of_a_slab_atom_Å": 0.34, "wavenumbers_cm-1": "89i 72 79 95 100 130 134 152 161 167 182 194 196 225 238 252 267 268 305 314 397 417 431 448 501 546 576 885 886 891 948 951 955 982 985 991 1168 1177 1189 1195 1198 1199 1347 1353 1359 1366 1377 1383 1420 1429 1439 1440 1445 1450 2743 2797 2871 2879 2898 2914 2916 2917 2937 2941 2961 2969 2991 2991 2992", "structure_Å": "Al1 0.00 0.00 1.62; C2 0.90 -1.40 2.77; H3 0.91 -2.41 2.30; H4 0.21 -1.56 3.62; C5 2.31 -1.15 3.33; H6 3.06 -1.12 2.53; H7 2.61 -1.93 4.04; H8 2.37 -0.18 3.85; C9 -2.07 -0.43 2.33; H10 -2.95 0.22 2.24; H11 -1.53 0.07 3.17; C12 -2.49 -1.81 2.85; H13 -3.41 -2.16 2.33; H14 -2.74 -1.80 3.92; H15 -1.72 -2.58 2.68; C16 0.07 2.02 2.39; H17 0.95 2.67 2.24; H18 0.49 1.36 3.18; C19 -1.09 2.82 3.03; H20 -2.05 2.29 2.98; H21 -0.89 3.07 4.08; H22 -1.22 3.78 2.49; F23 2.96 1.36 1.59; Ru(s) 0.25 -0.01 -0.92; Al(s) 0.70 -2.20 0.07; Al(s) -0.16 2.17 0.20; Al(s) 2.45 0.49 0.11; Al(s) -2.00 -0.47 0.17; Al(s) 3.90 2.79 0.04"}}, "run_times": ["a search for a fragment's poses with the learned potential PET-MAD (107 atoms): 774 s on 16 vCPUs (Intel Xeon).", "a search for a step's saddles with the learned potential PET-MAD (107 atoms): 2,246 s on 16 vCPUs (AMD EPYC).", "rev-vdW-DF2 search for a saddle and its ends in our DFT code, with the learned potential PET-MAD choosing the steps, 3 runs (107 atoms): 892 to 2,512 s each on 16 vCPUs (AMD EPYC, Intel Xeon).", "rev-vdW-DF2 relaxation of a slab in our DFT code (84 atoms): 28 s on 16 vCPUs (AMD EPYC).", "rev-vdW-DF2 single point on a slab in our DFT code, with a search for lower electronic states, 3 runs (84 to 107 atoms): 16 to 470 s each on 16 vCPUs (AMD EPYC, Intel Xeon).", "r²SCAN+rVV10 single point on a slab in our DFT code, with a search for lower electronic states, 2 runs (84 to 107 atoms): 105 to 282 s each on 16 vCPUs (AMD EPYC, Intel Xeon).", "optB88-vdW single point on a slab in our DFT code, with a search for lower electronic states, 2 runs (84 to 107 atoms): 30 to 145 s each on 16 vCPUs (AMD EPYC, Intel Xeon).", "RPBE single point on a slab in our DFT code, with a search for lower electronic states, 2 runs (84 to 107 atoms): 25 to 34 s each on 16 vCPUs (AMD EPYC).", "searches for saddles and their ends with a learned potential, and not DFT (107 atoms): 26 s on one shared H100.", "rev-vdW-DF2 relaxation of a held top in our DFT code, with the learned potential PET-MAD choosing the steps (107 atoms): 77 s on 16 vCPUs (AMD EPYC).", "rev-vdW-DF2 force constants of an adsorbate by finite differences in our DFT code, 4 runs (107 atoms): 566 to 2,321 s each on 16 vCPUs (AMD EPYC, Intel Xeon)."]}